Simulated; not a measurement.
{"formula": "CsBaInCl6", "space_group": "P-31c", "property": "Bader charges", "method": {"name": "r²SCAN+rVV10, with Bader's analysis of the density", "program": "our DFT code", "known_error": "In our tests on over 100 crystals, our DFT code's and VASP's mean charges of an element differed by 0.01 e in the median, and by about 0.3 e at most, in perchlorates, where our DFT code's match a calculation with all the electrons."}, "notes": ["A Bader charge is not an oxidation state: in a salt it's usually smaller, and in an alloy it also counts how the atoms share the space.", "Our own script averages the atoms' charges, and gives any maximum of the density on a bond between two like atoms of a non-metal or metalloid to those atoms.", "The remaining notes are on the crystal's structure and ground state.", "The gap of a halide in r²SCAN+rVV10 is typically 25 to 35% too narrow, by our tests."], "values": {"mean_charges_e": {"Cs": 0.89, "Ba": 1.63, "In": 1.76, "Cl": -0.71}, "mean_basin_volumes_Å3": {"Cs": 39.4, "Ba": 28.7, "In": 13.6, "Cl": 36.1}}, "structure": {"cell": {"a": 7.555, "c": 13.218}, "sites": [["Cs", "2b", 0, 0, 0], ["Ba", "2c", "1/3", "2/3", 0.25], ["In", "2d", "2/3", "1/3", 0.25], ["Cl", "12i", 0.0528, 0.4034, 0.6381]], "relaxed_in": "r²SCAN+rVV10", "starting_structure": "a calculated one from the Alexandria database"}, "ground_state": {"method": "r²SCAN+rVV10", "program": "our DFT code", "energy_above_hull_meV_per_atom": 100, "magnetic_order": "none"}, "notes_on_the_results": {"notes": ["The basins leave out 9% of the cell, where the density is under 0.001 electrons per bohr³."]}, "run_times": {"this_property": ["Our DFT code, r²SCAN+rVV10 single point with Bader charges (18 atoms, 75 k-points): 14 s on 16 vCPUs (Intel Xeon)."]}}